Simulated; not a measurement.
{"formula": "Sc2Zr8O19", "space_group": "P-4m2", "property": "electric field gradients and quadrupole couplings", "method": {"name": "r²SCAN", "program": "dft", "known_error": "In our tests on 74 crystals, 83 quadrupole couplings of various elements lay typically 10% from the measured ones, and within 25% four times in five, though small ones can be far off."}, "notes": ["The gradients are for atoms at rest. Vzz is the tensor's principal value of largest size. A coupling is the size of eQVzz/h, for the isotope's tabulated quadrupole moment Q (Stone, IAEA, INDC(NDS)-0833, 2021). A site's number counts its element's sites in the structure's order.", "The remaining notes are on the crystal's structure and ground state.", "The gap in r²SCAN is typically 20 to 30% too narrow, by our tests."], "caution": "Some of these results are doubtful; see the notes after them.", "values": {"sites": {"Sc": {"Vzz_1e21_V_per_m2": -5.18, "asymmetry": 0.68, "Vzz_axis": "at right angles to c", "isotope": "45Sc", "quadrupole_coupling_size_MHz": 27.5, "highest_NQR_line_MHz": 5.62}, "Zr1": {"Vzz_1e21_V_per_m2": -6.73, "asymmetry": 0.98, "isotope": "91Zr", "quadrupole_coupling_size_MHz": 28.6, "highest_NQR_line_MHz": 7.6}, "Zr2": {"Vzz_1e21_V_per_m2": -4.89, "asymmetry": 0.59, "isotope": "91Zr", "quadrupole_coupling_size_MHz": 20.8, "highest_NQR_line_MHz": 5.89}, "Zr3": {"Vzz_1e21_V_per_m2": 5.62, "asymmetry": 0.7, "isotope": "91Zr", "quadrupole_coupling_size_MHz": 23.9, "highest_NQR_line_MHz": 6.65}, "Zr4": {"Vzz_1e21_V_per_m2": -5.72, "asymmetry": 0.37, "isotope": "91Zr", "quadrupole_coupling_size_MHz": 24.4, "highest_NQR_line_MHz": 7.12}, "O1": {"Vzz_1e21_V_per_m2": 1.43, "asymmetry": 0.0, "isotope": "17O", "quadrupole_coupling_size_MHz": 0.884, "highest_NQR_line_MHz": 0.265}, "O2": {"Vzz_1e21_V_per_m2": -1.32, "asymmetry": 0.0, "isotope": "17O", "quadrupole_coupling_size_MHz": 0.815, "highest_NQR_line_MHz": 0.244}, "O3": {"Vzz_1e21_V_per_m2": -4.01, "asymmetry": 0.0, "isotope": "17O", "quadrupole_coupling_size_MHz": 2.48, "highest_NQR_line_MHz": 0.745}, "O4": {"Vzz_1e21_V_per_m2": 1.12, "asymmetry": 0.51, "isotope": "17O", "quadrupole_coupling_size_MHz": 0.694, "highest_NQR_line_MHz": 0.199}, "O5": {"Vzz_1e21_V_per_m2": -0.72, "asymmetry": 0.54, "isotope": "17O", "quadrupole_coupling_size_MHz": 0.447, "highest_NQR_line_MHz": 0.128}, "O6": {"Vzz_1e21_V_per_m2": -0.65, "asymmetry": 0.38, "isotope": "17O", "quadrupole_coupling_size_MHz": 0.404, "highest_NQR_line_MHz": 0.118}, "O7": {"Vzz_1e21_V_per_m2": -1.54, "asymmetry": 0.71, "isotope": "17O", "quadrupole_coupling_size_MHz": 0.954, "highest_NQR_line_MHz": 0.265}, "O8": {"Vzz_1e21_V_per_m2": 1.29, "asymmetry": 0.9, "isotope": "17O", "quadrupole_coupling_size_MHz": 0.798, "highest_NQR_line_MHz": 0.214}, "O9": {"Vzz_1e21_V_per_m2": 1.42, "asymmetry": 0.43, "isotope": "17O", "quadrupole_coupling_size_MHz": 0.879, "highest_NQR_line_MHz": 0.255}, "O10": {"Vzz_1e21_V_per_m2": 1.29, "asymmetry": 0.34, "isotope": "17O", "quadrupole_coupling_size_MHz": 0.798, "highest_NQR_line_MHz": 0.234}, "O11": {"Vzz_1e21_V_per_m2": 1.35, "asymmetry": 0.48, "isotope": "17O", "quadrupole_coupling_size_MHz": 0.834, "highest_NQR_line_MHz": 0.24}}}, "structure": {"cell": {"a": 3.597, "c": 25.477}, "sites": [["Sc", "2g", 0, 0.5, 0.4479], ["Zr", "2g", 0, 0.5, 0.05], ["Zr", "2g", 0, 0.5, 0.2519], ["Zr", "2g", 0, 0.5, 0.6458], ["Zr", "2g", 0, 0.5, 0.8495], ["O", "1a", 0, 0, 0], ["O", "1b", 0.5, 0.5, 0], ["O", "1c", 0.5, 0.5, 0.5], ["O", "2e", 0, 0, 0.1048], ["O", "2e", 0, 0, 0.2091], ["O", "2e", 0, 0, 0.313], ["O", "2e", 0, 0, 0.4172], ["O", "2f", 0.5, 0.5, 0.0962], ["O", "2f", 0.5, 0.5, 0.1939], ["O", "2f", 0.5, 0.5, 0.2934], ["O", "2f", 0.5, 0.5, 0.3942]], "relaxed_in": "r²SCAN", "starting_structure": "a calculated one from the Alexandria database"}, "ground_state": {"method": "r²SCAN", "program": "dft", "energy_above_hull_meV_per_atom": 77, "magnetic_order": "none"}, "notes_on_the_results": {"notes": ["Where the asymmetry is near 1, Vzz's sign and axis say little."]}, "run_times": {"this_property": ["r²SCAN single point with electric field gradients (29 atoms, 128 k-points): 38 s on 4 vCPUs (AMD EPYC)."]}}